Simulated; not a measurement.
{"formula": "Gd2HfO5", "space_group": "C2/c", "property": "altermagnetism and spin splitting", "method": {"name": "r²SCAN", "program": "dft", "known_error": "Its classing of a given order agreed with a second analysis for all 137 antiferromagnets in our tests, and r²SCAN overstated the largest splitting by 40% in the one metal that we set against photoemission (Yang et al., arXiv:2405.12575)."}, "notes": ["These values belong to the calculated collinear order, which may well not be the real one, and another order would have others.", "A mean splitting is over a k-mesh with points where symmetry allows no splitting, which in our tests made it typically 5% too low, and can hide most of a small one.", "The remaining notes are on the crystal's structure and ground state.", "The gap in r²SCAN is typically 20 to 30% too narrow, by our tests.", "r²SCAN can choose the wrong magnetic order, or give one to a crystal that really has none."], "caution": "Some of these results are doubtful; see the notes after them.", "structure": {"cell": {"a": 12.011, "b": 5.507, "c": 7.67, "beta": 113.87}, "sites": [["Gd", "8f", 0.1426, 0.4878, 0.2624], ["Hf", "4a", 0, 0, 0], ["O", "4e", 0, 0.1704, 0.25], ["O", "8f", 0.0761, 0.3221, 0.9624], ["O", "8f", 0.1711, 0.1599, 0.6421]], "relaxed_in": "r²SCAN", "starting_structure": "a calculated one from the Alexandria database"}, "values": {"is_altermagnet": true, "largest_spin_moment_within_a_sphere_μB": 6.82, "wave_type": "d", "mean_splitting_in_the_top_1_eV_of_filled_states_eV": 0.033, "mean_splitting_in_the_bottom_1_eV_of_empty_states_eV": 0.011, "largest_splitting_in_those_filled_states_eV": 0.17, "is_clearly_below_other_sorts_of_order": false, "best_other_order_less_best_altermagnet_meV_per_magnetic_atom": 0.1}, "ground_state": {"method": "r²SCAN", "program": "dft", "energy_above_hull_meV_per_atom": 60, "magnetic_order": "antiferromagnetic"}, "notes_on_the_results": {"notes": ["In the calculated order, spins are opposed in all of the Gd–Gd pairs at 3.35 Å and in all at 3.83 Å. The real crystal's pattern can be another.", "It is an altermagnet, of d-wave type. No translation or inversion takes one spin's atoms to the other's, but a twofold rotation does. So the two spins' bands are split, with a sign that changes across two surfaces through Γ. Of the orders that were searched, the best that isn't an altermagnet lies within 0.5 meV per Gd of it, which is too close to rank. That compares the best order of each sort on the structure and k-points of the search's rougher runs, and so leaves out what each gains by relaxing. An order that alternates from cell to cell is no altermagnet. For each of the 5 distinct ways to double the cell, the one that is most like this order was also run, with no atom moved from this order's own relaxed structure. The lowest of those, which alternates across the (001) planes, lies within 0.5 meV per Gd of it, which is too close to rank. The energy that is given for the best other order counts the lowest of the doubled cells too.", "The splittings leave out spin–orbit coupling, and are between each band and the same band of the other spin at its k-point. The largest splitting found in the top 1 eV of the filled states is 0.17 eV, between −0.64 and −0.47 eV from the valence top, at the zone-boundary point k = (0.5, 0.5, −0.5). Bands are paired in order of energy, which understates a splitting where they cross. Here k is in the reciprocal axes of the conventional cell.", "The remaining notes are on the crystal's structure and ground state.", "Another structure of this formula, one from the Materials Project in space group Pnma, lies 11 meV per atom below the crystal."]}, "run_times": {"this_property": ["r²SCAN single point, 6 runs (spin-polarised): from 18 s (16 atoms, 96 k-points) to 41 s (32 atoms, 48 k-points) on 16 vCPUs (AMD EPYC), summing to 3.5 min."]}}